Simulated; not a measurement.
{"formula": "VNi6Zn5", "space_group": "Cmmm", "property": "magnetic ground state among collinear orders", "method": {"name": "r²SCAN", "program": "dft", "known_error": "On metals of V to Ni other than oxides and halides in our tests, it told rightly whether a magnet has a net moment or is an antiferromagnet in 82 of 96, made strong magnets' net moments 14% too large on average, and gave moments to 13 of 22 that have no magnetic order. Its competing phases and elements may have used any of our builds. Put on one zero, their energies agreed within 0.13 meV per atom in nine of ten, but about one magnetic run in fifty ended in another state."}, "caution": "Some of these results are doubtful; see the notes after them.", "values": {"magnetic_order": "none", "kind_of_order_is_decided_in_this_method": true, "net_moment_μB_per_formula_unit": 0.0, "list_of_orders": [{"order": "no moments", "energy_meV_per_magnetic_atom": 0}, {"order": "spins opposed in none of the V–V pairs at 4.12 Å and all at 5.48 Å (0.3 μB on V)", "energy_meV_per_magnetic_atom": 0.1}]}, "structure": {"cell": {"a": 4.122, "b": 12.366, "c": 5.477}, "sites": [["V", "2a", 0, 0, 0], ["Ni", "4l", 0, 0.5, 0.2438], ["Ni", "8n", 0, 0.1628, 0.2497], ["Zn", "2d", 0, 0, 0.5], ["Zn", "4i", 0, 0.3319, 0], ["Zn", "4j", 0, 0.3332, 0.5]], "relaxed_in": "r²SCAN", "starting_structure": "a calculated one from the Alexandria database"}, "ground_state": {"method": "r²SCAN", "program": "dft", "energy_above_hull_meV_per_atom": 30}, "notes_on_the_results": {"notes": ["By their coarse meshes of k-points, the list's energies can be several meV off.", "This is the lowest state found from eight collinear starts. The list's distances and energies, per V, are from rougher runs with fewer k-points, on the structure relaxed from parallel spins."]}}